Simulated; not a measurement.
{"formula": "CaMnGe", "space_group": "P4/nmm", "property": "electric field gradients and quadrupole couplings", "method": {"name": "r²SCAN", "program": "dft", "known_error": "In our tests on 74 crystals, none a known magnet or with a U, 83 quadrupole couplings lay typically 10% from the measured ones, but small ones can be far off, and in four salts with nearly degenerate d orbitals Fe's Mössbauer splittings were mostly 1.6 to 3 times too large."}, "notes": ["The gradients are for atoms at rest. Vzz is the tensor's principal value of largest size. A coupling is the size of eQVzz/h, for the isotope's tabulated quadrupole moment Q (Stone, IAEA, INDC(NDS)-0833, 2021).", "The gradients are those of the magnetic state, whose order, uneven filling of the orbitals or slight distortion can give a site a gradient or an asymmetry that the structure's symmetry forbids. Where it makes a site's atoms differ, the largest is given. An NQR line leaves out the hyperfine field of that order, which would split it.", "The remaining notes are on the crystal's structure and ground state.", "r²SCAN can choose the wrong magnetic order, or give one to a crystal that really has none."], "caution": "The crystal's structure or ground state is in some doubt; see the notes after the results.", "structure": {"origin_choice": 2, "cell": {"a": 4.24, "c": 7.129}, "sites": [["Ca", "2c", 0.25, 0.25, 0.3333], ["Mn", "2a", 0.75, 0.25, 0], ["Ge", "2c", 0.25, 0.25, 0.782]], "relaxed_in": "r²SCAN", "starting_structure": "a measured one from the Crystallography Open Database"}, "values": {"sites": {"Ca": {"Vzz_1e21_V_per_m2": 0.27, "asymmetry": 0.0, "isotope": "43Ca", "quadrupole_coupling_size_MHz": 0.269, "highest_NQR_line_MHz": 0.058}, "Mn": {"Vzz_1e21_V_per_m2": 1.23, "asymmetry": 0.0, "Vzz_axis": "along c", "isotope": "55Mn", "quadrupole_coupling_size_MHz": 9.8, "highest_NQR_line_MHz": 2.94}, "Ge": {"Vzz_1e21_V_per_m2": 1.53, "asymmetry": 0.0, "isotope": "73Ge", "quadrupole_coupling_size_MHz": 7.26, "highest_NQR_line_MHz": 1.21}}}, "ground_state": {"method": "r²SCAN", "program": "dft", "energy_above_hull_meV_per_atom": 0, "magnetic_order": "antiferromagnetic"}, "notes_on_the_results": {"notes": ["By Löwdin's projections, Mn's d orbitals hold 5.51 electrons, and dxy + dx²−y² − (dxz + dyz)/2 − dz² is +0.03, with z along the axis of Vzz. These counts move charge from anions to cations, so they compare only between sites with like neighbours, and to about 0.03 electron. A positive imbalance makes Vzz more positive, but uneven p orbitals, which aren't counted, often outweigh it.", "The remaining notes are on the crystal's structure and ground state.", "Calculated moments can open a gap as narrow as this crystal's in one that is really a metal, as r²SCAN's do in TaSe₂, though a real gap may also be wider."]}, "run_times": {"this_property": ["r²SCAN single point with electric field gradients (12 atoms, 324 k-points, spin-polarised): 9 s on 16 vCPUs (AMD EPYC).", "r²SCAN single point (12 atoms, 324 k-points, spin-polarised): 14 s on 16 vCPUs (AMD EPYC).", "Together these used 6.1 vCPU-minutes."]}}